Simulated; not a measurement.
{"material": "Hf0.75Zr0.25O2 with Ba on 6.25% of the cation sites and compensating vacancies on 3.12% of the O sites, stress-free", "wanted": "its permittivity, stiffness and piezoelectric constants", "series": ["Fluorite oxides with 2 Ba on cation sites and 2 anion vacancies, in a cell of 32 formula units, stress-free: the host changes", "Hf0.75Zr0.25O2 with 2 X on cation sites and 2 anion vacancies, in a cell of 32 formula units, stress-free: the element X changes", "Hf0.75Zr0.25O2 with n Ba on cation sites and n anion vacancies, in a cell of 32 formula units, stress-free: the number n changes"], "method": "Plane-wave PAW DFT in our DFT code, at 0 K, in a neutral periodic cell of 32 formula units, Hf23Zr7Ba2O62, with a smooth cutoff centred at 570 eV (510 in HSE06). Structures were searched with the learned potential PET-MAD, and relaxed on the forces of r²SCAN+rVV10. The cations are in one fixed quasi-random arrangement. Vacancies and guest anions are on the lowest sites that a search of each stress-free phase found. The search for the tetragonal phase leans against forms in which Hf and Zr lose their eighth bond, so such a form can lie lower. The cell's edges are relaxed and its angles held, but for the monoclinic one. Values in r²SCAN, PBEsol, LDA and HSE06 are each relaxed again in that functional, on its own lattice. Gaps are between the last filled and the first empty level on four k-points that include Γ, after a search for lower electronic states. Optical permittivities and Born charges are by perturbation theory, on k-points that our DFT code refines. The ions' harmonic response, the stiffness and the Berry phases are by finite differences on the k-point (¼, ¼, ¼), and in HSE06 on those four points.", "definitions": "Permittivities are relative and at fixed strain, stiffnesses are at fixed field, and piezoelectric constants are the proper ones. All are those of one domain, with no part from moving walls, hopping defects or a change of phase. Axes 1, 2 and 3 are x, y and z, which lie along or near each cell's a, b and c. In the polar phase a is the long axis, and c points along the polarisation as counted from the fluorite structure. The tetragonal phase has a cell like the fluorite's, and its fourfold axis is that of its largest shift, which is usually a. d33f is along c, with the plane across it clamped. A mean is a third of the trace. The effective polar frequency is that at which one vibration with all the Born charges' strength would give the ions' part of the permittivity. The shifts are means along axis 3, for a field or a strain along it, and linearity is tested only there. Coordinations are Hoppe's effective ones.", "known_errors": ["Mean errors of r²SCAN+rVV10 against measurements at room temperature, with marks that were set beforehand: monoclinic and polar fluorites' static permittivity, 17% on 4 values (mark 25%); bulk yttria-stabilised zirconia's static permittivity, 21% on 4 values (mark 20%) and 44% on 1 change with doping, which misses; doped tetragonal and cubic films' static permittivity, 41% on 6 values (mark 25%), which misses; yttria-stabilised zirconia's optical permittivity, 9% on 1 value (mark 10%).", "For HfO2 and its alloys alone, the sizes were off by these amounts: static permittivity −31 to +145% (8 values).", "For ZrO2 and its alloys alone, the sizes were off by these amounts: static permittivity −11 to +27% (6 values); optical permittivity +9% (1 value).", "Laboratories differ by up to about half on these permittivities. Stiffnesses, piezoelectric constants, strained films and uncompensated vacancies weren't checked against measurements.", "Against denser k-meshes, in one or two doped cells, the semilocal permittivities, stiffnesses and e33 moved by 0.2% at most, and the shears' e by under 2%, but the one k-point splits tetragonal HfO2's two equal principal values by up to 6%.", "In 16 polar cells VASP, along our DFT code's patterns of shifts, differed on average by 2.9% in the ions' part of ε33, 3.7% in e33 and 0.6% in C33.", "In 3 doped hafnias, the standard deviation between two or three quasi-random arrangements was 0 to 2% in the monoclinic phase's mean static permittivity, 1 to 5% in the polar one's, 18 to 39% in the tetragonal one's and 7 to 43% in e33.", "In 5 doped zirconias, the standard deviation between two or three quasi-random arrangements was 0 to 1% in the monoclinic phase's mean static permittivity, 1 to 10% in the polar one's, 2 to 7% in the tetragonal one's and 3 to 32% in e33."], "doubts": ["Some of these results are doubtful; see the notes after them."], "phases": {"polar orthorhombic (Pca2₁)": {"mean_static_permittivity": {"r²SCAN+rVV10": 22.3, "r²SCAN": 23.2, "PBEsol": 23.8, "LDA": 22.3, "HSE06": 22.8}, "static_permittivity_11_22_33": {"r²SCAN+rVV10": [20.4, 22.4, 24.2], "r²SCAN": [21.3, 23.4, 25.0], "PBEsol": [21.9, 24.2, 25.2], "LDA": [20.5, 22.8, 23.7], "HSE06": [21.1, 22.6, 24.6]}, "mean_optical_permittivity": {"r²SCAN+rVV10": 4.75, "r²SCAN": 4.72, "PBEsol": 5.16, "LDA": 5.19, "HSE06": 4.42}, "e33_C_per_m2": {"r²SCAN+rVV10": -1.53, "r²SCAN": -1.38, "PBEsol": -1.48, "LDA": -1.69, "HSE06": -1.39}, "e31_C_per_m2": {"r²SCAN+rVV10": -1.53, "r²SCAN": -1.79, "PBEsol": -1.5, "LDA": -1.21, "HSE06": -1.87}, "e32_C_per_m2": {"r²SCAN+rVV10": -1.86, "r²SCAN": -1.87, "PBEsol": -1.82, "LDA": -1.78, "HSE06": -1.89}, "e15_C_per_m2": {"r²SCAN+rVV10": -0.3, "r²SCAN": -0.4, "PBEsol": -0.31, "LDA": -0.19, "HSE06": -0.5}, "e24_C_per_m2": {"r²SCAN+rVV10": 0.48, "r²SCAN": 0.46, "PBEsol": 0.51, "LDA": 0.53, "HSE06": 0.36}, "d33_pm_per_V": {"r²SCAN+rVV10": -2.7, "r²SCAN": -1.9, "PBEsol": -2.6, "LDA": -3.6, "HSE06": -1.9}, "d31_pm_per_V": {"r²SCAN+rVV10": -2.0, "r²SCAN": -3.4, "PBEsol": -2.1, "LDA": -0.6, "HSE06": -3.9}, "d32_pm_per_V": {"r²SCAN+rVV10": -4.0, "r²SCAN": -3.9, "PBEsol": -4.1, "LDA": -4.0, "HSE06": -3.8}, "d15_pm_per_V": {"r²SCAN+rVV10": -3.6, "r²SCAN": -5.4, "PBEsol": -4.1, "LDA": -2.3, "HSE06": -7.1}, "d24_pm_per_V": {"r²SCAN+rVV10": 5.2, "r²SCAN": 5.0, "PBEsol": 5.9, "LDA": 5.8, "HSE06": 3.8}, "d33f_pm_per_V": {"r²SCAN+rVV10": -4.58, "r²SCAN": -4.11, "PBEsol": -4.59, "LDA": -5.09, "HSE06": -4.09}, "C11_C22_C33_GPa": {"r²SCAN+rVV10": [359, 333, 342], "r²SCAN": [336, 333, 345], "PBEsol": [341, 320, 329], "LDA": [377, 334, 338], "HSE06": [327, 339, 352]}, "C23_C13_C12_GPa": {"r²SCAN+rVV10": [109, 105, 131], "r²SCAN": [108, 97, 120], "PBEsol": [106, 103, 126], "LDA": [111, 119, 144], "HSE06": [107, 92, 115]}, "C44_C55_C66_GPa": {"r²SCAN+rVV10": [90, 83, 109], "r²SCAN": [88, 76, 103], "PBEsol": [83, 76, 102], "LDA": [89, 86, 111], "HSE06": [89, 72, 100]}, "Hill_bulk_and_shear_moduli_GPa": {"r²SCAN+rVV10": [191, 101], "r²SCAN": [184, 98], "PBEsol": [184, 95], "LDA": [199, 101], "HSE06": [182, 97]}, "gap_eV": {"r²SCAN+rVV10": 4.22, "r²SCAN": 4.24, "PBEsol": 3.7, "LDA": 3.67, "HSE06": 5.33}, "lattice_constants_A": {"r²SCAN+rVV10": [5.288, 5.023, 5.111], "r²SCAN": [5.304, 5.039, 5.129], "PBEsol": [5.28, 5.024, 5.108], "LDA": [5.234, 4.981, 5.061], "HSE06": [5.298, 5.043, 5.128]}, "what_explains_them_in_r²SCAN+rVV10": {"volume_per_cation_site_A3": 33.94, "density_g_per_cm3": 9.19, "by_element": {"Ba": {"coordination": 6.7, "bond_A": 2.603, "bader_charge_e": 1.53, "mean_born_charge_e": 2.85, "shift_against_O_pm_per_MV_per_cm": 0.52, "shift_against_O_pm_per_percent_of_strain": -1.77}, "Hf": {"coordination": 6.6, "bond_A": 2.128, "bader_charge_e": 2.72, "mean_born_charge_e": 5.19, "shift_against_O_pm_per_MV_per_cm": 0.83, "shift_against_O_pm_per_percent_of_strain": -1.04}, "Zr": {"coordination": 6.3, "bond_A": 2.131, "bader_charge_e": 2.67, "mean_born_charge_e": 5.23, "shift_against_O_pm_per_MV_per_cm": 0.88, "shift_against_O_pm_per_percent_of_strain": -1.34}, "O": {"coordination": 3.2, "bond_A": 2.129, "bader_charge_e": -1.36, "mean_born_charge_e": -2.61}}, "largest_shear_stress_that_the_held_shape_leaves_GPa": 0.2, "anions'_mean_polar_shift_A": 0.296, "vacancies'_and_guest_anions'_sites": [{"what": "anion vacancy", "bonded_sites": ["Ba", "Hf", "Hf"], "nearest_dopant_A": 2.0, "nearest_vacancy_A": 6.9}, {"what": "anion vacancy", "bonded_sites": ["Ba", "Hf", "Zr"], "nearest_dopant_A": 2.0, "nearest_vacancy_A": 6.9}], "effective_polar_frequency_per_cm": 297, "ions'_part_of_the_permittivity_33": {"linear": 19.5, "between fields of ±1 MV/cm": 19.5}, "with_the_ions_clamped": {"e33_C_per_m2": 0.54, "C33_GPa": 413}, "ions'_part_of_e33_C_per_m2": {"linear": -2.07, "between strains of ±0.5%": -2.08}}}, "tetragonal (P4₂/nmc)": {"mean_static_permittivity": {"r²SCAN+rVV10": 28.6, "r²SCAN": 29.2, "PBEsol": 29.8, "LDA": 32.2, "HSE06": 27.5}, "static_permittivity's_principal_values": {"r²SCAN+rVV10": [23.2, 28.4, 34.3], "r²SCAN": [23.2, 29.7, 34.6], "PBEsol": [24.7, 29.7, 35.0], "LDA": [25.1, 28.5, 42.9], "HSE06": [22.6, 28.3, 31.7]}, "mean_optical_permittivity": {"r²SCAN+rVV10": 4.74, "r²SCAN": 4.71, "PBEsol": 5.15, "LDA": 5.17, "HSE06": 4.42}, "Hill_bulk_and_shear_moduli_GPa": {"r²SCAN+rVV10": [205, 78]}, "gap_eV": {"r²SCAN+rVV10": 4.46, "r²SCAN": 4.48, "PBEsol": 3.96, "LDA": 3.96, "HSE06": 5.66}, "lattice_constants_A": {"r²SCAN+rVV10": [5.199, 5.125, 5.106], "r²SCAN": [5.218, 5.137, 5.118], "PBEsol": [5.19, 5.121, 5.102], "LDA": [5.137, 5.078, 5.061], "HSE06": [5.212, 5.136, 5.114]}, "share_of_Hf_and_Zr_with_eight_bonds_of_those_that_vacancies_allow": {"r²SCAN+rVV10": 0.36, "r²SCAN": 0.31, "PBEsol": 0.36, "LDA": 0.4, "HSE06": 0.31}, "what_explains_them_in_r²SCAN+rVV10": {"volume_per_cation_site_A3": 34.01, "density_g_per_cm3": 9.171, "by_element": {"Ba": {"coordination": 7.4, "bond_A": 2.609, "bader_charge_e": 1.54, "mean_born_charge_e": 2.83, "shift_against_O_pm_per_MV_per_cm": 0.69}, "Hf": {"coordination": 6.6, "bond_A": 2.137, "bader_charge_e": 2.73, "mean_born_charge_e": 5.22, "shift_against_O_pm_per_MV_per_cm": 1.98}, "Zr": {"coordination": 6.5, "bond_A": 2.138, "bader_charge_e": 2.68, "mean_born_charge_e": 5.25, "shift_against_O_pm_per_MV_per_cm": 1.66}, "O": {"coordination": 3.3, "bond_A": 2.143, "bader_charge_e": -1.36, "mean_born_charge_e": -2.62}}, "largest_shear_stress_that_the_held_shape_leaves_GPa": 1.1, "anions'_mean_tetragonal_shift_along_a_b_c_A": [0.25, 0.02, 0.05], "vacancies'_and_guest_anions'_sites": [{"what": "anion vacancy", "bonded_sites": ["Ba", "Hf", "Zr", "Zr"], "nearest_dopant_A": 2.1, "nearest_vacancy_A": 5.7}, {"what": "anion vacancy", "bonded_sites": ["Ba", "Hf", "Hf", "Zr"], "nearest_dopant_A": 2.1, "nearest_vacancy_A": 5.7}], "effective_polar_frequency_per_cm": 254, "ions'_part_of_the_permittivity_33": {"linear": 28.7, "between fields of ±1 MV/cm": 45.0}}}, "monoclinic (P2₁/c)": {"mean_static_permittivity": {"r²SCAN+rVV10": 18.3, "r²SCAN": 18.9, "PBEsol": 19.4, "LDA": 18.3, "HSE06": 18.3}, "static_permittivity's_principal_values": {"r²SCAN+rVV10": [15.3, 19.7, 19.9], "r²SCAN": [15.8, 20.3, 20.4], "PBEsol": [16.2, 20.9, 21.1], "LDA": [15.2, 19.7, 20.1], "HSE06": [15.8, 19.5, 19.6]}, "mean_optical_permittivity": {"r²SCAN+rVV10": 4.63, "r²SCAN": 4.59, "PBEsol": 5.01, "LDA": 5.03, "HSE06": 4.29}, "Hill_bulk_and_shear_moduli_GPa": {"r²SCAN+rVV10": [161, 93]}, "gap_eV": {"r²SCAN+rVV10": 4.38, "r²SCAN": 4.38, "PBEsol": 3.82, "LDA": 3.8, "HSE06": 5.47}, "lattice_constants_A": {"r²SCAN+rVV10": [5.275, 5.083, 5.257], "r²SCAN": [5.311, 5.111, 5.259], "PBEsol": [5.287, 5.093, 5.245], "LDA": [5.232, 5.045, 5.207], "HSE06": [5.322, 5.127, 5.246]}, "what_explains_them_in_r²SCAN+rVV10": {"angles_deg": [90.0, 90.0, 98.5], "volume_per_cation_site_A3": 34.84, "density_g_per_cm3": 8.951, "by_element": {"Ba": {"coordination": 5.8, "bond_A": 2.564, "bader_charge_e": 1.54, "mean_born_charge_e": 2.87, "shift_against_O_pm_per_MV_per_cm": 0.67}, "Hf": {"coordination": 6.6, "bond_A": 2.125, "bader_charge_e": 2.71, "mean_born_charge_e": 5.13, "shift_against_O_pm_per_MV_per_cm": 0.56}, "Zr": {"coordination": 6.3, "bond_A": 2.129, "bader_charge_e": 2.66, "mean_born_charge_e": 5.18, "shift_against_O_pm_per_MV_per_cm": 0.57}, "O": {"coordination": 3.3, "bond_A": 2.128, "bader_charge_e": -1.36, "mean_born_charge_e": -2.58}}, "largest_shear_stress_that_the_held_shape_leaves_GPa": 0.3, "vacancies'_and_guest_anions'_sites": [{"what": "anion vacancy", "bonded_sites": ["Ba", "Hf", "Zr"], "nearest_dopant_A": 2.1, "nearest_vacancy_A": 7.5}, {"what": "anion vacancy", "bonded_sites": ["Ba", "Hf", "Zr"], "nearest_dopant_A": 2.1, "nearest_vacancy_A": 7.5}], "effective_polar_frequency_per_cm": 332, "ions'_part_of_the_permittivity_33": {"linear": 15.0, "between fields of ±1 MV/cm": 15.0}}}}, "changes": {"from": "Hf0.75Zr0.25O2, stress-free", "the polar phase's mean static permittivity": {"r²SCAN+rVV10": 0.4, "r²SCAN": 0.6, "PBEsol": 0.6, "LDA": 0.4, "HSE06": 1.1, "methods_agree_on_the_sign": "yes"}, "the polar phase's e33, in C/m²": {"r²SCAN+rVV10": -0.07, "r²SCAN": -0.06, "PBEsol": -0.09, "LDA": -0.15, "HSE06": -0.07, "methods_agree_on_the_sign": "yes"}, "the polar phase's d33 with its plane clamped, in pm/V": {"r²SCAN+rVV10": -0.94, "r²SCAN": -0.83, "PBEsol": -0.98, "LDA": -1.2, "HSE06": -0.88, "methods_agree_on_the_sign": "yes"}, "the tetragonal phase's mean static permittivity": {"r²SCAN+rVV10": -40.3, "r²SCAN": -67.1, "PBEsol": -43.1, "LDA": -18.4, "HSE06": -43.6, "methods_agree_on_the_sign": "yes"}, "the monoclinic phase's mean static permittivity": {"r²SCAN+rVV10": 0.4, "r²SCAN": 0.7, "PBEsol": 0.6, "LDA": 0.3, "HSE06": 0.8, "methods_agree_on_the_sign": "yes"}}, "r²SCAN+rVV10_structure_of_the_polar_phase": {"cell_A": [[10.575, 0.0, 0.0], [0.0, 10.046, 0.0], [0.0, 0.0, 10.222]], "fractional_positions": {"Ba": "0.0082 0.0346 0.0085; 0.7428 0.5307 0.7606", "Hf": "0.9803 0.9865 0.5032; 0.0197 0.7531 0.2482; 0.9801 0.4910 0.4999; 0.0110 0.2590 0.7392; 0.7646 0.9916 0.2549; 0.7440 0.7667 0.0213; 0.7334 0.7597 0.4904; 0.7676 0.4888 0.2493; 0.7302 0.2571 0.5025; 0.4850 0.9840 0.9961; 0.4983 0.7649 0.7388; 0.5152 0.7548 0.2470; 0.4900 0.4893 0.0039; 0.4849 0.4841 0.5003; 0.5164 0.2521 0.7477; 0.5169 0.2553 0.2496; 0.2588 0.9873 0.7518; 0.2660 0.9854 0.2519; 0.2370 0.7526 0.9996; 0.2290 0.7552 0.4976; 0.2689 0.4877 0.2479; 0.2545 0.2631 0.9866; 0.2343 0.2538 0.4962", "Zr": "0.0194 0.7555 0.7534; 0.9888 0.4789 0.9985; 0.0112 0.2652 0.2715; 0.7674 0.9806 0.7442; 0.7303 0.2529 0.0001; 0.4807 0.9904 0.4963; 0.2651 0.4877 0.7427", "O": "0.8535 0.8310 0.8676; 0.8799 0.8407 0.6216; 0.8691 0.8537 0.3762; 0.8780 0.8430 0.1361; 0.9623 0.5819 0.8250; 0.8196 0.5904 0.5302; 0.9397 0.5784 0.3047; 0.8132 0.5796 0.0537; 0.8864 0.3178 0.8877; 0.8819 0.3511 0.6205; 0.8645 0.3520 0.3788; 0.8856 0.3474 0.1327; 0.9356 0.0749 0.7647; 0.8063 0.0765 0.5477; 0.9370 0.0847 0.3072; 0.7927 0.0878 0.0799; 0.6128 0.8611 0.8769; 0.6267 0.8870 0.6257; 0.6132 0.8900 0.3741; 0.6302 0.8967 0.1288; 0.5737 0.6513 0.5766; 0.6854 0.6623 0.3073; 0.5731 0.6564 0.0692; 0.6045 0.3708 0.8859; 0.6195 0.3806 0.6194; 0.6189 0.3949 0.3739; 0.6343 0.3908 0.1284; 0.6774 0.1414 0.8226; 0.5654 0.1494 0.5725; 0.6783 0.1586 0.3223; 0.5502 0.1549 0.0725; 0.3657 0.8544 0.8723; 0.3739 0.8557 0.6212; 0.3653 0.8479 0.3722; 0.3886 0.8541 0.1206; 0.4658 0.5895 0.8222; 0.3249 0.5918 0.5700; 0.4341 0.5838 0.3158; 0.3199 0.5827 0.0693; 0.3713 0.3607 0.8680; 0.3804 0.3486 0.6210; 0.3670 0.3517 0.3717; 0.3861 0.3524 0.1224; 0.4244 0.0894 0.8243; 0.3119 0.0882 0.5720; 0.4297 0.0879 0.3200; 0.2939 0.0834 0.0669; 0.1262 0.8795 0.8715; 0.1295 0.8948 0.6230; 0.1150 0.8907 0.3775; 0.1471 0.8713 0.1363; 0.2024 0.6564 0.8173; 0.0715 0.6533 0.5721; 0.1859 0.6525 0.3240; 0.0760 0.6426 0.0750; 0.1280 0.3899 0.8747; 0.1341 0.3889 0.6240; 0.1208 0.3984 0.3764; 0.1326 0.3516 0.1210; 0.1729 0.1519 0.8281; 0.0627 0.1643 0.5486; 0.1815 0.1554 0.3139"}}, "notes_on_the_results": {"doubts": ["In every method the tetragonal cell has distorted with the cell's own period, and only 31 to 40% of the Hf and Zr that could have eight bonds keep them. That can halve its permittivity.", "The tetragonal phase's ions don't respond linearly to fields of ±1 MV/cm in r²SCAN+rVV10, so its linear values may hold only for much smaller ones."]}, "run_times": ["one phase's search with PET-MAD, and its r²SCAN+rVV10 relaxations in our DFT code, 6 runs (94 atoms): 837 to 4,773 s each on 8 vCPUs (AMD EPYC, Intel Xeon).", "r²SCAN+rVV10 relaxations and responses to fields and strains, for 3 phases, in our DFT code (94 atoms): 5,117 s on 16 vCPUs (Intel Xeon).", "the phases relaxed again in r²SCAN, in our DFT code, with steps from PET-MAD (94 atoms): 267 s on 8 vCPUs (Intel Xeon).", "r²SCAN relaxations and responses to fields and strains, for 3 phases, in our DFT code (94 atoms): 4,071 s on 16 vCPUs (AMD EPYC).", "the phases relaxed again in PBEsol, in our DFT code, with steps from PET-MAD (94 atoms): 124 s on 8 vCPUs (Intel Xeon).", "PBEsol relaxations and responses to fields and strains, for 3 phases, in our DFT code (94 atoms): 1,179 s on 16 vCPUs (AMD EPYC).", "the phases relaxed again in LDA, in our DFT code, with steps from PET-MAD (94 atoms): 374 s on 8 vCPUs (Intel Xeon).", "LDA relaxations and responses to fields and strains, for 3 phases, in our DFT code (94 atoms): 1,520 s on 16 vCPUs (Intel Xeon).", "HSE06 relaxations and responses to fields and strains, for 3 phases, in our DFT code (94 atoms): 514 s on one H100."]}